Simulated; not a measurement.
{"formula": "C5H3ClN2O2", "space_group": "P2_1/c", "property": "effective masses", "method": {"name": "r²SCAN+rVV10 without spin–orbit coupling or phonons, as the bare bands' conductivity masses, averaged over each edge's carriers at 300 K", "program": "The DFT code and BoltzTraP2 26.3.1"}, "notes": ["A carrier's mass is the harmonic mean over directions.", "The distance to the next band is the least at one k-point, among the states within 0.1 eV of the edge.", "Coordinates of k are in the reciprocal axes of the conventional cell.", "The remaining notes are on the crystal's structure and ground state.", "In a crystal of molecules, the gap in r²SCAN+rVV10 was typically 35 to 45% narrower than by G₀W₀ in our tests."], "values": {"electron_mass_mₑ": 5.3, "electron_masses_by_direction_mₑ": {"along b": 3.0, "at 4° from c": 4.7, "at 4° from the normal to the bc plane": 45}, "electron_density_of_states_mass_mₑ": 6.3, "effective_density_of_conduction_states_at_300_K_per_cm3": 4e+20, "conduction_bottom_at": "zone-boundary point k = (0.5, 0, 0)", "distance_to_the_next_conduction_band_eV": 0.0, "hole_mass_mₑ": 3.1, "hole_masses_by_direction_mₑ": {"at 2° from the normal to the bc plane": 1.4, "at 2° from c": 6.5, "along b": 7.3}, "hole_density_of_states_mass_mₑ": 5.1, "effective_density_of_valence_states_at_300_K_per_cm3": 2.9e+20, "valence_top_at": "zone-boundary point k = (0.5, 0, 0)", "distance_to_the_next_valence_band_eV": 0.0}, "structure": {"cell": {"a": 7.223, "b": 11.943, "c": 7.647, "beta": 117.93}, "sites": [["C", "4e", 0.0389, 0.0596, 0.2643], ["C", "4e", 0.1039, 0.7245, 0.4264], ["C", "4e", 0.1151, 0.6099, 0.4042], ["C", "4e", 0.1982, 0.2409, 0.3664], ["C", "4e", 0.1998, 0.1257, 0.4001], ["H", "4e", 0.036, 0.5294, 0.7915], ["H", "4e", 0.2216, 0.7318, 0.0552], ["H", "4e", 0.2421, 0.5616, 0.5155], ["O", "4e", 0.3101, 0.5107, 0.1388], ["O", "4e", 0.4572, 0.6048, 0.8588], ["N", "4e", 0.0484, 0.2115, 0.7078], ["N", "4e", 0.3625, 0.0699, 0.5734], ["Cl", "4e", 0.381, 0.1685, 0.0356]], "relaxed_in": "r²SCAN+rVV10", "starting_structure": "a measured one from the Crystallography Open Database"}, "ground_state": {"method": "r²SCAN+rVV10", "program": "dft", "energy_above_hull_meV_per_atom": 521, "magnetic_order": "none"}, "notes_on_the_results": {"notes": ["The remaining notes are on the crystal's structure and ground state.", "Its volume ends 8% smaller than in the measured structure from which it began. The calculation leaves out thermal and zero-point expansion.", "Another structure of this formula, a measured one (COD 2225471) in space group P1, made of separate C₅H₃O₂N₂Cl molecules whose atoms are bonded differently, lies 19 meV per atom below the crystal."], "on_the_method": {"known_error": "We have no test on crystals of molecules or on bands as narrow as its electrons' and holes', whose masses depend strongly on the functional, and whose real carriers often hop as small polarons."}}, "run_times": {"this_property": ["r²SCAN+rVV10 single point with band energies, 7 runs (52 atoms, 18 k-points): from 9 s (bands at 5 k-points) to 53 s (bands at 320 k-points) on 16 vCPUs, summing to 3.9 min.", "BoltzTraP2, band interpolation and Boltzmann transport (52 atoms, 12 bands, 505 irreducible k-points): 20 s on 4 vCPUs (AMD EPYC).", "Together these used 63 vCPU-minutes."]}}